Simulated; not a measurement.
{"formula": "K3Sr2PtO6", "space_group": "C2/m", "property": "electric field gradients and quadrupole couplings", "method": {"name": "r²SCAN", "program": "dft", "known_error": "In our tests on 74 crystals, none a known magnet or with a U, 83 quadrupole couplings lay typically 10% from the measured ones, but small ones can be far off, and in four salts with nearly degenerate d orbitals Fe's Mössbauer splittings were mostly 1.6 to 3 times too large."}, "notes": ["The gradients are for atoms at rest. Vzz is the tensor's principal value of largest size. A coupling is the size of eQVzz/h, for the isotope's tabulated quadrupole moment Q (Stone, IAEA, INDC(NDS)-0833, 2021). A site's number counts its element's sites in the structure's order.", "Spin–orbit coupling is left out, which can move the gradients at and beside Pt. In our tests it moved some heavy elements' by next to nothing, and Bi's in Bi₂Se₃ by over half.", "The gradients are those of the magnetic state, whose order, uneven filling of the orbitals or slight distortion can give a site a gradient or an asymmetry that the structure's symmetry forbids. Where it makes a site's atoms differ, the largest is given. An NQR line leaves out the hyperfine field of that order, which would split it.", "The remaining notes are on the crystal's structure and ground state.", "The magnetic orders were compared without spin–orbit coupling, which is strong on Pt, and can change which is lowest.", "r²SCAN can choose the wrong magnetic order, or give one to a crystal that really has none."], "caution": "The crystal's structure or ground state is in some doubt; see the notes after the results.", "values": {"sites": {"K1": {"Vzz_1e21_V_per_m2": -5.94, "asymmetry": 0.35, "Vzz_axis": "at 33° to its shortest bond (to O)", "isotope": "39K", "quadrupole_coupling_size_MHz": 8.66, "highest_NQR_line_MHz": 4.41}, "K2": {"Vzz_1e21_V_per_m2": -4.99, "asymmetry": 0.16, "Vzz_axis": "along c", "isotope": "39K", "quadrupole_coupling_size_MHz": 7.28, "highest_NQR_line_MHz": 3.66}, "Sr": {"Vzz_1e21_V_per_m2": 9.74, "asymmetry": 0.1, "isotope": "87Sr", "quadrupole_coupling_size_MHz": 71.8, "highest_NQR_line_MHz": 12.0}, "Pt": {"Vzz_1e21_V_per_m2": null}, "O1": {"Vzz_1e21_V_per_m2": 14.4, "asymmetry": 0.04, "isotope": "17O", "quadrupole_coupling_size_MHz": 8.92, "highest_NQR_line_MHz": 2.68}, "O2": {"Vzz_1e21_V_per_m2": 12.2, "asymmetry": 0.46, "isotope": "17O", "quadrupole_coupling_size_MHz": 7.56, "highest_NQR_line_MHz": 2.18}}}, "structure": {"cell": {"a": 6.082, "b": 10.465, "c": 6.455, "beta": 109.03}, "sites": [["K", "2a", 0, 0, 0], ["K", "4g", 0, 0.3373, 0], ["Sr", "4h", 0, 0.1664, 0.5], ["Pt", "2d", 0, 0.5, 0.5], ["O", "4i", 0.2811, 0, 0.6915], ["O", "8j", 0.2014, 0.362, 0.6905]], "relaxed_in": "r²SCAN", "starting_structure": "a calculated one from the Alexandria database"}, "ground_state": {"method": "r²SCAN", "program": "dft", "energy_above_hull_meV_per_atom": 29, "magnetic_order": "antiferromagnetic"}, "notes_on_the_results": {"notes": ["In 10²¹ V/m², Vzz comes out as −23.2 (asymmetry 0.04) at Pt. That isn't given as a value, since it's what is left of large parts that cancel, on which our codes have disagreed.", "The remaining notes are on the crystal's structure and ground state.", "Without a U, the gap in r²SCAN of a compound with moments on an open d shell can be several times too narrow.", "Spin–orbit coupling takes the ground state's largest spin moment from 0.35 to 0.13 μB."]}, "run_times": {"this_property": ["r²SCAN single point with electric field gradients (24 atoms, 256 k-points, spin-polarised): 2.0 min on 16 vCPUs (Intel Xeon)."]}}